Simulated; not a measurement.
{"formula": "CsBrO3", "space_group": "R3m", "property": "electronic permittivity and Born charges", "method": {"name": "HSE06 perturbation theory, with the ions held, on the structure from r²SCAN", "program": "dft", "known_error": "In our tests of HSE06 on 19 crystals without moments, the electronic permittivity was typically 2% from the measured one, and at worst 35% too low."}, "notes": ["The indices and the reflectance, at normal incidence, hold well below the gap and above the vibrations, and the polarisability is by Clausius and Mossotti's relation. A single permittivity is a mean over directions, and the single index and the reflectance follow from the mean electronic permittivity. The principal indices are listed lowest first, and the birefringence is their spread.", "Tensors have x along a and y in the plane of a and b, and a Born tensor is that of the atom at its site's listed position, with a row for each direction of the field.", "The structure's stability wasn't tested in HSE06.", "The remaining notes are on the crystal's structure and ground state.", "The gap in r²SCAN is typically 20 to 30% too narrow, by our tests."], "structure": {"cell": {"a": 6.514, "c": 8.23}, "sites": [["Cs", "3a", 0, 0, 0], ["Br", "3a", 0, 0, 0.468], ["O", "9b", 0.1344, 0.8656, 0.3848]], "relaxed_in": "r²SCAN", "starting_structure": "a calculated one from the Materials Project"}, "values": {"electronic_permittivity": 2.64, "refractive_index": 1.62, "principal_refractive_indices": [1.544, 1.663, 1.663], "birefringence": 0.119, "reflectance_below_the_gap": 0.057, "electronic_polarisability_Å3_per_formula_unit": 8.5, "electronic_permittivity_tensor": [[2.77, 0, 0], [0, 2.77, 0], [0, 0, 2.38]], "born_charges_e": [{"site": "Cs", "mean": 1.35, "tensor": [[1.39, 0, 0], [0, 1.39, 0], [0, 0, 1.27]]}, {"site": "Br", "mean": 2.41, "tensor": [[2.91, 0, 0], [0, 2.91, 0], [0, 0, 1.42]]}, {"site": "O", "mean": -1.25, "tensor": [[-1.68, 0.44, 0.48], [0.44, -1.18, -0.28], [0.02, -0.01, -0.89]]}]}, "measured": ["The measured refractive index is 1.601, for light polarised along c, on a powder (Swanson et al., NBS Circular 539, 1959).", "The measured refractive index is 1.684, for light polarised in the basal plane, on a powder (Swanson et al., NBS Circular 539, 1959).", "An index that is measured with visible or near-infrared light lies above its long-wavelength limit, and the more so the nearer the light is to the gap.", "Measured: refractive index 1.608 (hexagonal, at 589 nm, in the basal plane)."], "ground_state": {"method": "r²SCAN", "program": "dft", "energy_above_hull_meV_per_atom": 135, "magnetic_order": "none"}, "run_times": {"this_property": ["HSE06 single point (5 atoms, 32 k-points): 4 s on 16 vCPUs (AMD EPYC).", "HSE06 DFPT permittivity and Born charges with their ground state (5 atoms, 32 k-points, further k-points of its own for the field's response): 15 s on 16 vCPUs (Intel Xeon).", "Together these used 5.1 vCPU-minutes."]}}